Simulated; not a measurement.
{"property": "how strain changes a hop's barrier", "host": "monoclinic ZrO2", "formula": "ZrO2", "defect": "an interstitial Hf", "symbol": "Hf_i", "method": "Plane-wave PAW DFT, in a supercell of 144 sites with one k-point away from Γ, Gaussian smearing of 0.01 eV and no symmetry, at 0 K and without vibrations, dispersion or spin–orbit coupling. The starts are the lowest form and the highest saddle of the lowest path for long-range travel that a search with elastic bands had found in r²SCAN, without strain and with an older build. r²SCAN relaxed the atoms to 0.005 eV/Å without strain, and to 0.01 at each strain of the series. The saddle, to twice those forces, came from a minimum-mode search that tested its curvature and order once but not its ends, and was mostly followed by relaxations across that mode and our own Newton steps along it. HSE06 and PBEsol each moved the atoms again, without strain. Each method has its own lattice and elastic constants, and its cutoff's middle is 570 eV in r²SCAN, 510 eV in HSE06 and 510 eV in PBEsol. Each relaxed cell was searched for lower electronic states. A strained one starts from the unstrained structure and magnetic order, so another form may come lower under strain. Dipoles come from the stress less the perfect supercell's, averaged over the defect's own symmetry. Charged formation energies have Kumagai and Oba's correction, with r²SCAN's static permittivity and its slope in the strain. Their dipoles take the band edge's own slope, in place of the program's estimated offset. A barrier is a plain difference of energies.", "known_error": "This kind missed its check against measurements. The main methods missed five measured migration volumes, all small, by 93% of their mean size on average. Only one was in a host with a gap, germanium, where r²SCAN has the right sign but over twice the size. No saddle's anisotropy was checked. A migration volume can depend on the supercell's size, mostly in oxides and Ge. In r²SCAN a larger supercell changed 13 of 77 migration volumes by over 10% and 0.5 Å³, with a median of 19% among those. Ten of them were among the 32 in oxides, and two among the five in Ge.", "definitions": "Strain and stress are positive in tension. The conventional cell's a lies along x and its b in the plane of x and y, and tensors are listed as xx, yy, zz, yz, xz and xy. The elastic dipole is minus the formation energy's slope in the strain, with the atoms' chemical potentials fixed. The relaxation volume is that energy's slope in the pressure, where 1 Å³ is 6.24 meV/GPa. It's the crystal's change of volume at a fixed number of sites. An atom's listed neighbours are only its nearest, and may leave out bonds that are over about a tenth longer. A charged defect's values depend on where its electrons go, and have the Fermi level tied to the valence band's top unless they name the conduction band. Where a strain splits either edge, dipoles and slopes take its mean. The barrier is the saddle's energy over the lowest form's, which needn't lie beside it, and leaves out the defect's formation. The migration dipole is the saddle's less the mean over the lowest form's orientations, and a positive migration volume means that pressure raises the barrier. Under biaxial strain the crystal is a film on the named plane with a free face, and under uniaxial stress a bar along the named direction with free sides, both by linear elasticity.", "notes": ["In its lowest form the added Hf has taken a site of Zr, and the atom between the sites is the Zr that it ousted.", "Another saddle on the path lay within 0.15 eV of this one, and could become the highest under strain.", "Another form lay within 0.15 eV of the lowest, and could fall below it under strain.", "Another path's top lay within 0.15 eV of this saddle, and could come lower under strain.", "This charge needn't be the stable one at a given Fermi level.", "Without strain, one such path runs only along one line, or any equivalent one, and the search found none as low that spreads further.", "At a volume change of -1.5% in r²SCAN, the lowest form may have changed its form, as an atom moved 0.67 Å.", "At a uniaxial strain of -1% in r²SCAN, the lowest form may have changed its form, as an atom moved 0.66 Å.", "In r²SCAN the migration volume is 7.1 Å³ by the energies at the two pressures, against 5.7 by the stress, so it's unsure or changes quickly with the volume."], "host_crystal": {"space_group": "P2_1/c", "a_b_c_Å": {"r²SCAN": [5.153, 5.225, 5.33], "HSE06": [5.15, 5.197, 5.323], "PBEsol": [5.128, 5.211, 5.296]}, "β_in_r²SCAN_degrees": 99.4, "volume_per_atom_Å3": {"r²SCAN": 11.8, "HSE06": 11.71, "PBEsol": 11.63}, "bulk_modulus_GPa": {"r²SCAN": 176, "HSE06": 203, "PBEsol": 170}, "elastic_constants_in_r²SCAN_GPa": {"C11": 320, "C12": 175, "C13": 88, "C15": 48, "C22": 399, "C23": 166, "C25": -6, "C33": 248, "C35": 9, "C44": 86, "C46": -10, "C55": 89, "C66": 130}, "band_gap_eV": {"r²SCAN": 4.15, "HSE06": 5.3, "PBEsol": 3.59}, "gap_under_pressure_meV_per_GPa": {"r²SCAN": 0.8, "HSE06": -3.6, "PBEsol": 6.0}}, "lowest_form": {"charge": 2, "net_spin_μB": 0, "structure_in_r²SCAN": {"point_group_within_0.1_Å": "1", "in_words": "One Hf has 7 O at 2.01 to 2.41 Å, and lies on a site of Zr, which in the perfect crystal has 7 neighbours at a mean 2.16 Å. One Zr lies between the sites, with 5 O at 2.11 to 2.17 Å, 2 O at 2.48 Å, 1 Zr at 2.56 Å and 3 Zr at 2.82 to 3.02 Å. The host's other largest moves are Zr by 0.40 Å and O by 0.39 Å.", "nearest_atoms_Å": ["Hf 1.48 0.04 0.62", "Zr -1.48 -0.04 -0.62", "O 3.14 -1.06 0.92", "O 2.60 1.54 -0.11", "O 2.09 0.70 2.52", "O -2.63 1.65 -0.06", "O -2.13 -1.26 0.99", "O -1.58 -1.87 -1.72", "O 0.63 -1.33 -0.79", "O -2.08 0.63 -2.59", "O 0.25 1.18 -1.11", "O -0.35 0.98 1.33", "O 0.32 -1.56 1.84", "Zr -0.14 -0.41 -2.77", "Zr -3.92 0.04 0.80", "Zr -0.79 -2.73 0.23", "Zr -0.79 2.79 0.19"]}, "Bader_charges_and_volumes_in_r²SCAN": "Hf +2.71 e and 10.0 Å³; Zr +1.99 e and 10.7 Å³; the perfect host's O -1.34 e and 12.7 Å³; the perfect host's Zr +2.69 e and 10.0 Å³", "elastic_dipole_eV": {"r²SCAN": [9.5, 23.4, 20.9, -1.1, -4.1, -2.1], "HSE06": [11.6, 23.3, 24.2, -0.4, -4.2, -1.5], "PBEsol": [8.4, 22.3, 18.8, -1.1, -4.2, -1.8]}, "relaxation_volume_Å3": {"r²SCAN": 15.7, "HSE06": 15.7, "PBEsol": 14.9}, "relaxation_volume_with_the_Fermi_level_at_the_conduction_band_Å3": {"r²SCAN": 16.0, "HSE06": 14.5, "PBEsol": 16.8}}, "saddle": {"charge": 2, "net_spin_μB": 0, "structure_in_r²SCAN": {"point_group_within_0.1_Å": "1", "in_words": "One Hf lies between the sites, with 2 O at 1.93 to 1.99 Å, 3 O at 2.15 to 2.21 Å, 1 O at 2.54 Å and 1 Zr at 2.80 Å. One Zr lies between the sites, with 5 O at 1.98 to 2.23 Å, 1 Hf at 2.80 Å and 1 Zr at 2.86 Å. A site of Zr, which in the perfect crystal has 7 neighbours at a mean 2.16 Å, is empty, with 6 O at 2.13 to 2.38 Å and 1 O at 2.61 Å from its middle. The host's other largest moves are O by 0.44 Å.", "nearest_atoms_Å": ["Zr -1.37 0.06 0.33", "Hf 1.19 -0.17 -0.78", "O 2.01 -1.03 0.74", "O -1.69 1.47 1.67", "O 1.36 1.74 -0.27", "O -0.91 1.14 -1.34", "O -1.04 -1.42 1.80", "O -3.18 -1.00 0.74", "O -0.50 -1.47 -1.05", "O 1.71 0.67 -2.74", "O 2.23 -1.80 -1.84", "O 0.88 0.78 2.48", "Zr -2.08 -2.69 -0.01"]}, "Bader_charges_and_volumes_in_r²SCAN": "Hf +2.18 e and 11.5 Å³; Zr +2.13 e and 11.3 Å³", "elastic_dipole_eV": {"r²SCAN": [12.6, 38.2, 31.7, -0.6, 0.3, -0.1], "HSE06": [13.8, 38.6, 35.2, 0.0, -0.5, -0.2], "PBEsol": [11.1, 36.2, 29.5, -1.0, 0.0, -0.1]}, "relaxation_volume_Å3": {"r²SCAN": 21.5, "HSE06": 21.5, "PBEsol": 20.5}, "relaxation_volume_with_the_Fermi_level_at_the_conduction_band_Å3": {"r²SCAN": 21.7, "HSE06": 20.3, "PBEsol": 22.4}}, "hop": {"largest_moves_between_its_ends": "Zr by (1.9, 0.2, 0.6) Å and Hf by (1.3, 0.2, 0.0) Å", "barrier_eV": {"r²SCAN": 2.45, "HSE06": 2.58, "PBEsol": 2.39}, "migration_dipole_eV": {"r²SCAN": [3.1, 14.8, 10.7, -0.6, 4.4, -0.1], "HSE06": [2.2, 15.3, 10.9, 0.0, 3.7, -0.2], "PBEsol": [2.7, 13.8, 10.6, -1.0, 4.2, -0.1]}, "migration_volume_Å3": {"r²SCAN": 5.7, "HSE06": 5.8, "PBEsol": 5.5}, "slopes_of_the_barrier": {"meV_per_%_of_biaxial_strain": {"(0 0 1)": {"r²SCAN": -55, "HSE06": -56, "PBEsol": -47}}, "meV_per_%_of_strain_under_uniaxial_stress": {"[1 0 0]": {"r²SCAN": 62, "HSE06": 73, "PBEsol": 62}}}, "classical_rates_with_an_assumed_prefactor_of_1e13_per_s": {"at_400_°C": {"log10_of_hops_per_s": {"r²SCAN": -5.4, "HSE06": -6.3, "PBEsol": -4.9}, "factor_at_1_GPa_of_pressure": {"r²SCAN": 0.54, "HSE06": 0.54, "PBEsol": 0.55}, "range_of_the_methods_in_decades": 1.4}}}, "agreement_of_the_methods": "Each of the defect's volumes and slopes has 3 methods. Of the 7 that aren't close to zero, they agree on every sign, and their range is a median 9% of the largest size.", "series_in_r²SCAN": {"hydrostatic_pressure": {"volume_change_%": [-1.5, 0.0, 1.5], "pressure_GPa": [2.44, 0.0, -2.84], "lowest_form": {"mean_distance_from_Hf_to_its_5_nearest_O_Å": [2.11, 2.089, 2.09]}, "saddle": {"mean_distance_from_Hf_to_its_3_nearest_O_Å": [2.019, 2.023, 2.028]}, "barrier_eV": [2.597, 2.451, 2.363]}, "biaxial_strain_on_(0 0 1)": {"strain_%": [-2.0, -1.0, 0.0, 1.0, 2.0], "stress_GPa": [-7.99, -4.03, 0.0, 3.92, 7.67], "volume_change_per_unit_strain": 0.99, "lowest_form": {"mean_distance_from_Hf_to_its_5_nearest_O_Å": [2.069, 2.08, 2.089, 2.097, 2.103]}, "saddle": {"mean_distance_from_Hf_to_its_3_nearest_O_Å": [2.003, 2.013, 2.023, 2.032, 2.041]}, "barrier_eV": [2.538, 2.502, 2.451, 2.394, 2.338]}, "uniaxial_stress_along_[1 0 0]": {"strain_%": [-1.0, 0.0, 1.0], "stress_GPa": [-2.08, 0.0, 2.22], "volume_change_per_unit_strain": 0.52, "lowest_form": {"mean_distance_from_Hf_to_its_5_nearest_O_Å": [2.112, 2.089, 2.091]}, "saddle": {"mean_distance_from_Hf_to_its_3_nearest_O_Å": [2.024, 2.023, 2.022]}, "barrier_eV": [2.434, 2.451, 2.519]}}, "run_times": ["r²SCAN relaxation and search for lower states of the perfect supercell, in the DFT code (144 atoms): 147 s on 8 vCPUs (AMD EPYC).", "r²SCAN relaxation and search for lower states, in the DFT code (145 atoms): 559 s on 8 vCPUs (Intel Xeon).", "r²SCAN relaxations and searches for lower states under strain of the perfect supercell, in the DFT code, 3 runs (144 atoms): 333 to 593 s each on 8 vCPUs (AMD EPYC).", "r²SCAN relaxations and searches for lower states under strain, in the DFT code (145 atoms): 13,587 s on 8 vCPUs (Intel Xeon).", "r²SCAN saddle search and search for lower states, in the DFT code (145 atoms): 1,426 s on 8 vCPUs (Intel Xeon).", "r²SCAN saddle searches and searches for lower states under strain, in the DFT code (145 atoms): 12,856 s on 8 vCPUs (Intel Xeon).", "HSE06 relaxation and search for lower states of the perfect supercell, in the DFT code (144 atoms): 37 s on one H200.", "HSE06 relaxation and search for lower states, in the DFT code (145 atoms): 51 s on one H100.", "HSE06 saddle search and search for lower states, in the DFT code (145 atoms): 77 s on one H100.", "PBEsol relaxation and search for lower states of the perfect supercell, in the DFT code (144 atoms): 89 s on 8 vCPUs (AMD EPYC).", "PBEsol relaxation and search for lower states, in the DFT code (145 atoms): 314 s on 8 vCPUs (AMD EPYC 9755).", "PBEsol saddle search and search for lower states, in the DFT code (145 atoms): 404 s on 8 vCPUs (AMD EPYC 9755)."]}